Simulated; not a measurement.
{"formula": "Rb3Ag2MgF9", "space_group": "P-3m1", "property": "a calculation that gave no result", "of": {"calculation": "a fit to the energies of spin orders", "settings": {"transition": "Néel"}}, "method": {"name": "a fit to the energies of spin orders, for the crystal as relaxed in r²SCAN", "program": "The DFT code for the ground state"}, "notes": ["The remaining notes are on the crystal's structure and ground state.", "r²SCAN can choose the wrong magnetic order, or give one to a crystal that really has none."], "caution": "Some of these results are doubtful; see the notes after them.", "structure": {"cell": {"a": 6.015, "c": 7.376}, "sites": [["Rb", "1a", 0, 0, 0], ["Rb", "2d", "1/3", "2/3", 0.336], ["Ag", "2d", "1/3", "2/3", 0.8236], ["Mg", "1b", 0, 0, 0.5], ["F", "3e", 0.5, 0, 0], ["F", "6i", 0.1563, 0.8437, 0.656]], "relaxed_in": "r²SCAN", "starting_structure": "a calculated one from the Alexandria database"}, "ground_state": {"method": "r²SCAN", "program": "dft", "energy_above_hull_meV_per_atom": 17, "magnetic_order": "antiferromagnetic"}, "notes_on_the_results": {"notes": ["Those differ slightly, which adds to the error of any difference between the runs, and can by itself fail a check.", "The calculation in r²SCAN gave no ordering temperature. The couplings were to be fitted to the energies of collinear orders. 13 runs were made, in cells of up to 30 atoms, of which 6 are left out, for moments that changed their sizes or directions. The k-meshes have 45 to 100 points. The order's distortion, which is averaged out of the structure, is left out of these runs too. It lowers the calculated order, so the model can understate that order's stability and its ordering temperature. That leaves too few to fix the couplings, so there are no values. Spins that turn over or change size with their order don't follow a Heisenberg model.", "The remaining notes are on the crystal's structure and ground state.", "In its magnetic order, a distortion strains the crystal by up to 1.0% and shifts atoms by up to 0.03 Å, which is averaged out in the structure that is given.", "Without a U, the gap in r²SCAN of a compound with moments on an open d shell can be several times too narrow."]}, "run_times": {"this_calculation": ["r²SCAN single point, 12 runs (30 atoms, spin-polarised): from 10 s (50 k-points) to 31 s (48 k-points) on 16 vCPUs (Intel Xeon), summing to 3.4 min.", "r²SCAN single point (15 atoms, 100 k-points, spin-polarised): 26 s on 4 vCPUs (Intel Xeon).", "r²SCAN single point, 2 runs (15 atoms, 100 k-points, spin-polarised): 96 s to 1.8 min each on 4 vCPUs (Intel Xeon).", "r²SCAN single point, 3 runs (30 atoms, spin-polarised): from 75 s (50 k-points) to 3.0 min (48 k-points) on 16 vCPUs (Intel Xeon), summing to 5.8 min.", "Together these used 2.7 vCPU-hours."]}}